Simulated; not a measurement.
{"formula": "MnO", "space_group": "Fm-3m", "property": "the elastic constants, and the bulk, shear and Young's moduli, in a hybrid", "method": {"name": "small strains in a hybrid, starting from the crystal as relaxed in PBE0", "program": "dft", "run_in": "PBE0", "as_run": ["The DFT code strained the relaxed crystal in PBE0. Its stresses aren't corrected for its coarse k-mesh, since r²SCAN may not hold this insulator's state."], "in_general": "The crystal is strained slightly along each independent direction, in the hybrid that relaxed it and its own magnetic order. Each cell's atoms are relaxed on a coarse k-mesh, and r²SCAN's change of stress on a fine one corrects for that, except in a magnetic or correlated insulator, or where a strain nearly closes r²SCAN's gap. The moduli are Hill's means at 0 K. The DFT code relaxes the crystal and each strained cell's atoms, and gives the stresses. Our own scripts combine them and fit the constants."}, "notes": ["The DFT code strained the relaxed crystal in PBE0. Its stresses aren't corrected for its coarse k-mesh, since r²SCAN may not hold this insulator's state."], "values": {"bulk_modulus_in_GPa": 162, "shear_modulus_in_GPa": 67, "Young's_modulus_in_GPa": 177}, "structure": {"cell": {"a": 4.429}, "sites": [["Mn", "4a", 0, 0, 0], ["O", "4b", 0.5, 0.5, 0.5]], "relaxed_in": "PBE0", "starting_structure": "a measured one from the Crystallography Open Database"}, "notes_on_the_results": {"notes": ["Elastic constants in GPa (atoms relaxed under strains of about 1%, averaged over magnetic domains): C₁₁ = 231, C₁₂ = 127, C₄₄ = 80.3.", "A polycrystal, by Hill's mean: bulk modulus 162 GPa, shear modulus 67.3 GPa, Young's modulus 177 GPa, Poisson's ratio 0.32."]}, "run_times": {"this_calculation": ["PBE0 relaxation in a fixed cell for the elastic constants, 5 runs (4 atoms, 108 k-points, spin-polarised, 1 step): 11 to 20 s each on 16 vCPUs, summing to 78 s."]}}